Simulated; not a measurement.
{"formula": "In2Te3", "space_group": "Imm2", "property": "electric field gradients and quadrupole couplings", "method": {"name": "r²SCAN+rVV10", "program": "dft", "known_error": "In our tests on 74 crystals, 83 quadrupole couplings of various elements lay typically 10% from the measured ones, and within 25% four times in five, though small ones can be far off."}, "notes": ["The gradients are for atoms at rest. Vzz is the tensor's principal value of largest size. A coupling is the size of eQVzz/h, for the isotope's tabulated quadrupole moment Q (Stone, IAEA, INDC(NDS)-0833, 2021). A site's number counts its element's sites in the structure's order.", "Spin–orbit coupling is left out, which can move the gradients at and beside In and Te. In our tests it moved some heavy elements' by next to nothing, and Bi's in Bi₂Se₃ by over half.", "The remaining notes are on the crystal's structure and ground state.", "Without spin–orbit coupling, a narrow gap in r²SCAN+rVV10 of a compound of Sb, Te, Hg or Tl can be too wide as well as too narrow."], "caution": "The crystal's structure or ground state is in some doubt; see the notes after the results.", "structure": {"cell": {"a": 4.377, "b": 13.178, "c": 6.247}, "sites": [["In", "4d", 0, 0.16, 0], ["Te", "2a", 0, 0, 0.2784], ["Te", "4d", 0, 0.3502, 0.2085]], "relaxed_in": "r²SCAN+rVV10", "starting_structure": "a calculated one from the Materials Project"}, "values": {"sites": {"In": {"Vzz_1e21_V_per_m2": -7.09, "asymmetry": 0.17, "Vzz_axis": "towards a neighbouring Te", "isotope": "115In", "quadrupole_coupling_size_MHz": 132, "highest_NQR_line_MHz": 22.0}, "Te1": {"Vzz_1e21_V_per_m2": -56.0, "asymmetry": 0.34}, "Te2": {"Vzz_1e21_V_per_m2": -20.4, "asymmetry": 0.25}}}, "ground_state": {"method": "r²SCAN+rVV10", "program": "dft", "energy_above_hull_meV_per_atom": 9, "magnetic_order": "none"}, "notes_on_the_results": {"notes": ["By Löwdin's projections, In's p orbital along the axis of Vzz holds 0.61 electrons, and the two across it 0.57 each on average. These counts move charge from anions to cations, so they compare only between sites with like neighbours, and to about 0.03 electron. In our tests an imbalance of under 0.2 electron followed the gradient poorly.", "The remaining notes are on the crystal's structure and ground state.", "The crystal lies 9 meV per atom above another structure of this formula, one from our own calculations in space group Cc."]}, "run_times": {"this_property": ["r²SCAN+rVV10 single point with electric field gradients (5 atoms, 192 k-points): 18 s on 4 vCPUs (Intel Xeon).", "r²SCAN+rVV10 single point (5 atoms, 192 k-points): 13 s on 4 vCPUs (AMD EPYC).", "Together these used 2.1 vCPU-minutes."]}}